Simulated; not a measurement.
{"formula": "Sc6Ni2Sn", "space_group": "Immm", "property": "plasma frequency and Fermi velocity", "method": {"name": "r²SCAN", "program": "The DFT code and BoltzTraP2 26.3.1", "known_error": "In our tests on 28 metals, its plasma frequencies missed the measured ones by 13% in the median and were mostly too high, most of all in the magnets Fe and FeSn, at 1.7 and 2.6 times the measured."}, "notes": ["BoltzTraP2 interpolated the bands from 677 irreducible k-points. The sums over the Fermi surface are at 300 K, without spin–orbit coupling. The plasma frequency is Drude's, unscreened. All electrons are taken to have one mean free path λ, which isn't calculated. Correlations that make electrons heavier are left out."], "structure": {"cell": {"a": 8.808, "b": 8.937, "c": 9.377}, "sites": [["Sc", "8l", 0, 0.2852, 0.2303], ["Sc", "8m", 0.1998, 0, 0.1762], ["Sc", "8n", 0.2953, 0.3154, 0], ["Ni", "4g", 0, 0.1435, 0], ["Ni", "4i", 0, 0, 0.3687], ["Sn", "2b", 0, 0.5, 0.5], ["Sn", "2d", 0.5, 0, 0.5]], "relaxed_in": "r²SCAN", "starting_structure": "a calculated one from the Alexandria database"}, "values": {"plasma_frequency_eV": 1.11, "rms_fermi_velocity_1e5_m_per_s": 1.59, "resistivity_times_mean_free_path_1e-16_ohm_m2": 70.3, "lowest_plasma_frequency_eV": 1.08, "highest_plasma_frequency_eV": 1.14, "resistivity_times_mean_free_path_along_best_axis_1e-16_ohm_m2": 63.3, "resistivity_times_mean_free_path_along_worst_axis_1e-16_ohm_m2": 77.7}, "ground_state": {"method": "r²SCAN", "program": "dft", "energy_above_hull_meV_per_atom": 13, "magnetic_order": "none"}, "notes_on_the_results": {"notes": ["The plasma frequency is 1.14 eV along a, 1.10 along c and 1.08 along b, with a root mean square of 1.11. On their own k-mesh, these sums have 0.38 states per eV and atom at the Fermi level.", "The resistivity times λ is 63.3 × 10⁻¹⁶ Ω m² along a, 71.5 along c and 77.7 along b, with a harmonic mean of 70.3."]}, "run_times": {"this_property": ["r²SCAN single point with band energies, 7 runs (18 atoms, 5×5×5 k-mesh): from 10 s (bands at 38 k-points) to 46 s (bands at 320 k-points) on 16 vCPUs, summing to 3.6 min.", "BoltzTraP2, band interpolation and Boltzmann transport, 4 runs (18 atoms): from 4 s (10 bands, 38 irreducible k-points) to 6 s (11 bands, 677 irreducible k-points) on 4 vCPUs (Intel Xeon), summing to 18 s.", "Together these used 59 vCPU-minutes."]}}